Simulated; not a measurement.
{"formula": "HfZrNi", "space_group": "Cm", "property": "plasma frequency and Fermi velocity", "method": {"name": "r²SCAN", "program": "The DFT code and BoltzTraP2 26.3.1", "known_error": "In our tests on 28 metals, its plasma frequencies missed the measured ones by 13% in the median and were mostly too high, most of all in the magnets Fe and FeSn, at 1.7 and 2.6 times the measured."}, "notes": ["BoltzTraP2 interpolated the bands from 1318 irreducible k-points. The sums over the Fermi surface are at 300 K, without spin–orbit coupling. The plasma frequency is Drude's, unscreened. All electrons are taken to have one mean free path λ, which isn't calculated. Correlations that make electrons heavier are left out."], "structure": {"cell": {"a": 10.546, "b": 3.23, "c": 7.842, "beta": 123.94}, "sites": [["Hf", "2a", 0, 0, 0], ["Hf", "2a", 0.4172, 0, 0.2846], ["Zr", "2a", 0.1554, 0, 0.7139], ["Zr", "2a", 0.7397, 0, 0.4229], ["Ni", "2a", 0.4425, 0, 0.7002], ["Ni", "2a", 0.7133, 0, 0.0155]], "relaxed_in": "r²SCAN", "starting_structure": "a calculated one from the Alexandria database"}, "values": {"plasma_frequency_eV": 2.9, "rms_fermi_velocity_1e5_m_per_s": 2.57, "resistivity_times_mean_free_path_1e-16_ohm_m2": 16.1, "lowest_plasma_frequency_eV": 2.38, "highest_plasma_frequency_eV": 3.39, "resistivity_times_mean_free_path_along_best_axis_1e-16_ohm_m2": 12.3, "resistivity_times_mean_free_path_along_worst_axis_1e-16_ohm_m2": 22.3}, "ground_state": {"method": "r²SCAN", "program": "dft", "energy_above_hull_meV_per_atom": 40, "magnetic_order": "none"}, "notes_on_the_results": {"notes": ["The plasma frequency is 3.39 eV along b, 2.85 at 6° from a and 2.38 at 6° from the normal to the ab plane, with a root mean square of 2.90. On their own k-mesh, these sums have 0.90 states per eV and atom at the Fermi level.", "The resistivity times λ is 12.3 × 10⁻¹⁶ Ω m² along b, 16.5 along a and 22.3 normal to the ab plane, with a harmonic mean of 16.1.", "The remaining notes are on the crystal's structure and ground state.", "Another structure of this formula, one from Alexandria in space group Fmmm, lies 21 meV per atom below the crystal."]}, "run_times": {"this_property": ["r²SCAN single point with band energies (6 atoms, 400 k-points, bands at 205 k-points): 74 s on 4 vCPUs (Intel Xeon).", "r²SCAN single point with band energies, 4 runs (6 atoms, 400 k-points): from 30 s (bands at 320 k-points) to 39 s (bands at 518 k-points) on 16 vCPUs (Intel Xeon), summing to 2.3 min.", "BoltzTraP2, band interpolation and Boltzmann transport, 3 runs (6 atoms, 7 bands): from 4 s (205 irreducible k-points) to 13 s (1,318 irreducible k-points) on 4 vCPUs, summing to 21 s.", "Together these used 43 vCPU-minutes."]}}